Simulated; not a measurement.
{"fragment": "CHC", "formula": "C2H", "face": "Ir(111)", "about": "Part of a network of reactions for the thermal atomic layer deposition of Ir on itself. The slab was cut from the crystal at rev-vdW-DF2's lattice (a = 3.859 Å), and is 11.1 Å thick, with its lowest 67% of atoms held. In rev-vdW-DF2's tests of this slab with Cl, CO and an adatom, a finer k-mesh than the energies' moved an energy of adsorption by up to 0.02 eV (1.0%), a wider cell (where the site was the same) by 0.05 eV (2.3%), and more held layers by 0.06 eV (2.9%), where the percentages are of those energies' mean size.", "method": "Plane-wave PAW DFT. rev-vdW-DF2 made the structures and vibrations, from starts that learned potentials proposed, and r²SCAN+rVV10, optB88-vdW and RPBE are single points on those structures. optB88-vdW is close kin to rev-vdW-DF2, so their agreement shows little, and RPBE has no dispersion, so it binds large fragments too weakly. A star marks what is adsorbed. Each fragment is alone in its cell on a clean face, where a film that grows is crowded and rough. Energies are electronic, with no zero-point energy unless they say so. The slab is Ir96, with its lowest 64 atoms held, in a cell of 1.03 nm² by 27.5 Å, with a dipole correction. Its k-mesh is 2×2 shifted for structures and 3×3 shifted for energies, which are extrapolated from a Gaussian smearing of 0.2 eV. Each energy had a search for lower electronic states. rev-vdW-DF2's also tested for a magnet, and the other methods have spin only where it found one. Free molecules and solids were relaxed in rev-vdW-DF2 too, in cells and meshes of their own, and each method has one cutoff for them and the slab. Atoms count as bonded within 1.22 times the sum of their covalent radii plus 0.1 Å, and hollows of different stacking aren't told apart. Wavenumbers are with the slab held still, so by the reduced mass the stretch of a bond to one of its atoms is too low, by up to about half where that atom is much the lighter.", "search": "The learned potential PET-MAD relaxed 40 starts, which were made by docking it at random sites. It then tried 16 changes to the lowest. Another learned potential relaxed 48 more starts. DFT relaxed 5 of the proposed structures.", "known_errors": ["Against 9 binding energies of H, O and small molecules on Ru, Rh and Ir, derived from measurements, the mean absolute error was 0.33 eV (29% of the mean size) in rev-vdW-DF2, 0.49 (43%) in r²SCAN+rVV10, 0.33 (29%) in optB88-vdW and 0.29 (25%) in RPBE. In rev-vdW-DF2, all of them were too strong. RPBE's error is mostly that of NH₃ and two alkanes, which it binds too weakly or not at all. In rev-vdW-DF2, 7 differences between them of over 0.2 eV (0.61 on average) were 25% off, and 100% had the right sign. So rev-vdW-DF2 missed our pass mark (0.2 eV and 25%, with differences under 50% off and 85% right in sign). Trends between faces are barely tested. No measured case had a halogen, a precursor or a large ligand, or was on Mo or a compound.", "A random 75 early fragments were searched again, about three times as hard and from another seed. In rev-vdW-DF2 that found a state over 0.1 eV lower (3% of a mean formation energy) in 6 of them, by at most 0.8 eV. The larger ones among them had had about 50 to 65 starts on PET-MAD, where later ones have 112."], "formation_energy_eV": {"reaction": "2 CH4(g) → CHC* + 3.5 H2(g)", "rev-vdW-DF2": 2.51, "r²SCAN+rVV10": 2.61, "optB88-vdW": 2.62, "RPBE": 3.21, "range": "0.70 eV, 26% of their mean size (0.11 eV without RPBE)", "signs": "agree"}, "in_rev-vdW-DF2": {"bonded": "C to 3 Ir; C to 2 Ir", "bonds_to_the_slab_Å": {"C1–Ir(s)": [1.9, 2.21, 2.21], "C2–Ir(s)": [2.15, 2.15]}, "own_bonds_Å": {"C1–C2": 1.35, "C2–H3": 1.09}, "bader_charge_e": -0.43, "bader_charges_e": {"C1": -0.35, "C2": -0.22, "H3": 0.14}, "work_function_eV": {"clean": 5.75, "with_it": 5.37}, "d_band_centre_of_the_bonded_atoms_when_clean_eV": -2.13, "largest_move_of_a_slab_atom_Å": 0.16, "wavenumbers_cm-1": "227 267 300 438 535 730 885 1418 3148", "poses_and_their_eV_above_it_on_the_structures_mesh": [["C to 3 Ir; C to 2 Ir", 0.0], ["C to 3 Ir; C to 2 Ir", 0.03]], "structure_Å": "C1 0.00 0.00 1.39; C2 -1.13 -0.66 1.75; H3 -1.63 -0.95 2.66; Ir(s) 1.21 0.68 0.10; Ir(s) -0.29 -1.79 0.12; Ir(s) -1.70 0.64 0.13"}, "run_times": ["a search for a fragment's poses with the learned potential PET-MAD (99 atoms): 126 s on 16 vCPUs (AMD EPYC).", "relaxations with a learned potential, and not DFT (99 atoms): 7 s on one shared H100.", "rev-vdW-DF2 relaxation of a slab, 6 runs (96 to 99 atoms): 58 to 144 s each on 16 vCPUs (AMD EPYC).", "rev-vdW-DF2 single point on a slab, with a search for lower electronic states, 3 runs (96 to 99 atoms): 30 to 457 s each on 16 vCPUs (AMD EPYC).", "r²SCAN+rVV10 single point on a slab, with a search for lower electronic states, 2 runs (96 to 99 atoms): 206 to 209 s each on 16 vCPUs (AMD EPYC).", "optB88-vdW single point on a slab, with a search for lower electronic states, 2 runs (96 to 99 atoms): 52 to 78 s each on 16 vCPUs (AMD EPYC).", "RPBE single point on a slab, with a search for lower electronic states, 2 runs (96 to 99 atoms): 39 to 55 s each on 16 vCPUs (AMD EPYC).", "rev-vdW-DF2 force constants of an adsorbate by finite differences in the DFT code (99 atoms): 485 s on 16 vCPUs (AMD EPYC)."]}